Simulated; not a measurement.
{"formula": "LaCe2RhPd2Pb3", "space_group": "Amm2", "property": "Bader charges", "method": {"name": "r²SCAN, with Bader's analysis of the density", "program": "our DFT code", "known_error": "In our tests on over 100 crystals, our DFT code's and VASP's mean charges of an element differed by 0.01 e in the median, and by about 0.3 e at most, in perchlorates, where our DFT code's match a calculation with all the electrons."}, "notes": ["A Bader charge is not an oxidation state: in a salt it's usually smaller, and in an alloy it also counts how the atoms share the space.", "Our own script averages the atoms' charges, and gives any maximum of the density on a bond between two like atoms of a non-metal or metalloid to those atoms.", "The values leave out spin–orbit coupling.", "The remaining notes are on the crystal's structure and ground state.", "r²SCAN leaves the 4f electron of trivalent Ce at the Fermi level, which can make an insulator a metal. A partly filled 4f shell has several states in r²SCAN, and a calculation can end in one that is up to 0.1 eV per atom above the lowest.", "r²SCAN can give a metal moments that are too large, or that the real one lacks, and can choose the wrong order."], "caution": "Some of these results are doubtful; see the notes after them.", "structure": {"cell": {"a": 4.167, "b": 13.44, "c": 7.781}, "sites": [["La", "2a", 0, 0, 0], ["Ce", "4d", 0, 0.2037, 0.3885], ["Rh", "2a", 0, 0, 0.5883], ["Pd", "4e", 0.5, 0.1679, 0.0925], ["Pb", "2b", 0.5, 0, 0.3393], ["Pb", "4e", 0.5, 0.1269, 0.7175]], "relaxed_in": "r²SCAN", "starting_structure": "a calculated one from the Open Quantum Materials Database"}, "values": {"mean_charges_e": null}, "ground_state": {"method": "r²SCAN", "program": "our DFT code", "energy_above_hull_meV_per_atom": 0, "magnetic_order": "antiferromagnetic", "kind_of_order_is_decided_in_this_method": false}, "notes_on_the_results": {"notes": ["A run for this analysis departs from the ground state's: a moment differs by 1.97 μB. So one of the two isn't converged, or they are in different states. For that reason its figures, which follow, don't count as the crystal's values.", "Bader charges, in e, as each element's mean: La +1.44, Ce +1.43, Rh −0.84, Pd −1.16 and Pb −0.38.", "The atoms' regions have mean volumes, in Å³, of: La 22.5, Ce 21.9, Rh 21.0, Pd 25.1 and Pb 26.8.", "The remaining notes are on the crystal's structure and ground state.", "The magnetic order is undecided, since the lowest states are too close to rank with confidence."]}, "run_times": {"this_property": ["Our DFT code, r²SCAN single point with Bader charges (18 atoms, 192 k-points, spin-polarised): 18 min on 16 vCPUs (Intel Xeon)."]}}